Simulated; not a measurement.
{"step": "Al(acac)(CH3)* → Al(acac)* + CH3*", "abbreviations": {"acac": "acetylacetonate, C5H7O2"}, "face": "Cu(111)", "about": "Part of a network of reactions for the thermal atomic layer deposition of Cu on itself. The slab was cut from the crystal at rev-vdW-DF2's lattice (a = 3.608 Å), and is 6.2 Å thick, with its lowest 50% of atoms held. In rev-vdW-DF2's tests of this slab with Cl, CO and an adatom, a finer k-mesh than the energies' moved an energy of adsorption by up to 0.02 eV (1.4%), a wider cell (where the site was the same) by 0.03 eV (2.2%), and more held layers by 0.04 eV (3.0%), where the percentages are of those energies' mean size.", "method": "Plane-wave PAW DFT in our DFT code. rev-vdW-DF2 made the structures and vibrations, from starts that learned potentials proposed, and r²SCAN+rVV10, optB88-vdW and RPBE are single points on those structures. optB88-vdW is close kin to rev-vdW-DF2, so their agreement shows little, and RPBE has no dispersion, so it binds large fragments too weakly. A star marks what is adsorbed. Each fragment is alone in its cell on a clean face, where a film that grows is crowded and rough. Energies are electronic, with no zero-point energy unless they say so. The slab is Cu64, with its lowest 32 atoms held, in a cell of 0.90 nm² by 25 Å, with a dipole correction. Its k-mesh is 2×2 shifted for structures and 4×4 shifted for energies, which are extrapolated from a Gaussian smearing of 0.2 eV. Each energy had a search for lower electronic states. rev-vdW-DF2's also tested for a magnet, and the other methods have spin only where it found one. Wavenumbers are with the slab held still, so by the reduced mass the stretch of a bond to one of its atoms is too low, by up to about half where that atom is much the lighter. Reactants and products are each at their lowest found, and apart, from runs that aren't among those timed here. Atoms count as bonded within 1.22 times the sum of their covalent radii plus 0.1 Å, and hollows of different stacking aren't told apart.", "search": "The learned potential PET-MAD began 18 scans and 40 guesses with the bonds half made, and refined the lowest, which it also tried at 24 other places. Another learned potential climbed from 32 copies of the lowest tops. DFT tried 3 of the lowest paths, and a lower one may exist. Moves between sites and conformers are taken to be faster than the step. One calculator jumped between all these structures, which is the likely cause of any warning on its trajectory's energy.", "known_errors": ["Against 15 barriers of small molecules on Ru, Rh, Ir and NiAl, derived from measurements (three are those of functionals that match molecular beams, one of them RPBE), the mean absolute error was 0.41 eV (46% of the mean size) in rev-vdW-DF2, 0.50 (55%) in r²SCAN+rVV10, 0.35 (39%) in optB88-vdW and 0.16 (18%) in RPBE. On average rev-vdW-DF2 put the 7 from the gas 0.56 eV (77%) too low, the 5 splittings on the surface 0.29 eV (31%) too low and the 3 recombinations 0.28 eV (22%) too high. In rev-vdW-DF2, 29 differences between them of over 0.2 eV (0.87 on average) were 58% off, and 86% had the right sign. So rev-vdW-DF2 missed our pass mark (0.2 eV and 25%, with differences under 50% off and 85% right in sign). RPBE met it. Trends between faces are barely tested. No measured case had a halogen, a precursor or a large ligand, or was on Mo or a silicide.", "In all 26 whole reactions that were checked against tabulated enthalpies (of metal halides, carbonyls and RuO₄), all four methods put the way from the gaseous precursor to the film too far uphill, by a mean 1.6 to 1.9 eV a molecule (47% to 57% of the mean size). Their spread doesn't show this error, and how it's shared among the steps is unknown.", "A random 162 steps were searched again on PET-MAD alone, about three times as hard and from another seed. In rev-vdW-DF2 its top was over 0.1 eV lower (about 14% of a typical barrier) in 24, and that much higher in 11. Only 10 of the lower ones were converged saddles that lead to the products, and those were at most 0.5 eV lower.", "As a test of the program alone, VASP made r²SCAN+rVV10 single points on the same structures for 1099 steps of smaller fragments without spin. Its barriers differed from our DFT code's by a mean 0.004 eV (0.6% of their mean size), and by at most 0.03."], "outcome": "The top is a saddle that was converged on DFT's forces, with a negative curvature along its mode. DFT relaxations from its two sides gave the structures before and after it. Those could stop at 0.05 eV/Å, so either may be a shelf and no true minimum.", "top_above_the_reactants_eV": {"rev-vdW-DF2": 1.12, "r²SCAN+rVV10": 1.11, "optB88-vdW": 1.22, "RPBE": 1.05, "range": "0.17 eV, 15% of their mean size (0.11 eV without RPBE)"}, "reaction_energy_eV": {"rev-vdW-DF2": 0.8, "r²SCAN+rVV10": 0.7, "optB88-vdW": 0.94, "RPBE": 0.78, "range": "0.24 eV, 30% of their mean size (0.24 eV without RPBE)", "signs": "agree"}, "rates": {"about": "By transition-state theory, at kT/h over the highest in free energy of the top and the two sides, with no tunnelling, diffusion or count of equivalent paths. Where two fragments meet, a constant is per site, and is to be multiplied by both coverages. The adsorbate's atoms vibrate harmonically on a rigid slab, with imaginary modes and those under 50 cm⁻¹ raised to that, which understates the entropy of what is loosely bound.", "°C": [200, 300, 400], "forward": {"rev-vdW-DF2_zero_point_change_to_the_top_eV": -0.02, "rev-vdW-DF2_prefactor_over_the_top_at_300_°C_per_s": "1.3e+12", "log10_rate_constant_per_s": {"rev-vdW-DF2": [0.3, 2.4, 3.8], "r²SCAN+rVV10": [0.5, 2.5, 3.9], "optB88-vdW": [-0.7, 1.6, 3.1], "RPBE": [1.1, 3.0, 4.4], "range": [1.8, 1.4, 1.3], "range_without_RPBE": [1.2, 0.9, 0.8]}}, "backward": {"rev-vdW-DF2_zero_point_change_to_the_top_eV": 0.0, "rev-vdW-DF2_prefactor_over_the_top_at_300_°C_per_s": "3.5e+12", "log10_rate_constant_per_s": {"rev-vdW-DF2": [9.1, 9.7, 10.2], "r²SCAN+rVV10": [8.2, 8.9, 9.5], "optB88-vdW": [9.6, 10.1, 10.5], "RPBE": [9.7, 10.2, 10.6], "range": [1.5, 1.3, 1.1], "range_without_RPBE": [1.4, 1.2, 1.0]}}}, "in_rev-vdW-DF2": {"apart": {"Al(acac)(CH3)*": "Al to 3 Cu", "Al(acac)*": "Al to 3 Cu", "CH3*": "C to 3 Cu"}, "along_the_path": {"before": {"eV_against_the_top_on_the_structures_mesh": -1.05, "parting_Al1–C2_Å": 1.97, "bonded": "Al to 3 Cu"}, "top": {"eV_against_the_top_on_the_structures_mesh": 0.0, "parting_Al1–C2_Å": 2.98, "bonded": "Al to 3 Cu; C to 1 Cu"}, "after": {"eV_against_the_top_on_the_structures_mesh": -0.24, "parting_Al1–C2_Å": 4.16, "bonded": "Al to 3 Cu; C to 3 Cu"}}, "at_the_top": {"bonds_to_the_slab_Å": {"Al1–Cu(s)": [2.4, 2.44, 2.49], "C2–Cu(s)": [2.09]}, "own_bonds_Å": {"C6–C10": 1.49, "Al1–O11": 1.83, "C10–O11": 1.3, "C10–C12": 1.4, "C12–C14": 1.4, "C14–C15": 1.49, "Al1–O19": 1.83, "C14–O19": 1.3}, "bader_charge_e": 0.59, "bader_charges_e": {"Al1": 1.9, "C2": -0.33, "C6": 0.02, "C10": 0.71, "O11": -1.31, "C12": -0.05, "C14": 0.71, "C15": 0.01, "O19": -1.3}, "work_function_eV": {"clean": 5.02, "with_it": 3.41}, "d_band_centre_of_the_bonded_atoms_when_clean_eV": -2.44, "largest_move_of_a_slab_atom_Å": 0.35, "wavenumbers_cm-1": "77i 32 34 39 65 78 99 117 136 144 160 175 187 207 267 346 369 378 408 522 532 588 607 627 633 690 787 929 934 998 1006 1009 1011 1161 1164 1284 1331 1345 1347 1360 1398 1403 1410 1423 1423 1489 1518 2751 2890 2921 2937 2992 2995 3005 3053 3055 3121", "structure_Å": "Al1 0.00 0.00 1.94; C2 -2.21 -2.00 2.09; H3 -1.33 -2.31 2.67; H4 -2.79 -1.25 2.65; H5 -2.86 -2.91 2.07; C6 1.03 3.09 4.31; H7 0.08 3.36 4.79; H8 1.87 3.28 4.99; H9 1.13 3.73 3.41; C10 0.97 1.67 3.85; O11 -0.09 1.35 3.16; C12 2.01 0.76 4.10; H13 2.88 1.11 4.66; C14 1.94 -0.60 3.75; C15 3.03 -1.56 4.09; H16 3.56 -1.80 3.15; H17 3.74 -1.15 4.81; H18 2.60 -2.50 4.46; O19 0.96 -1.09 3.05; Cu(s) -1.63 -1.01 0.34; Cu(s) 0.96 -0.98 -0.08; Cu(s) -0.36 1.25 -0.08"}}, "run_times": ["a search for a fragment's poses with the learned potential PET-MAD (83 atoms): 621 s on 16 vCPUs (AMD EPYC).", "a search for a step's saddles with the learned potential PET-MAD (83 atoms): 2,669 s on 16 vCPUs (Intel Xeon).", "rev-vdW-DF2 search for a saddle and its ends in our DFT code, with the learned potential PET-MAD choosing the steps (83 atoms): 898 s on 16 vCPUs (AMD EPYC).", "rev-vdW-DF2 relaxation of a slab in our DFT code (64 atoms): 33 s on 16 vCPUs (AMD EPYC).", "rev-vdW-DF2 single point on a slab in our DFT code, with a search for lower electronic states, 3 runs (64 to 83 atoms): 22 to 604 s each on 16 vCPUs (AMD EPYC, Intel Xeon).", "r²SCAN+rVV10 single point on a slab in our DFT code, with a search for lower electronic states, 2 runs (64 to 83 atoms): 210 to 635 s each on 16 vCPUs (AMD EPYC, Intel Xeon).", "optB88-vdW single point on a slab in our DFT code, with a search for lower electronic states, 2 runs (64 to 83 atoms): 73 to 204 s each on 16 vCPUs (Intel Xeon).", "RPBE single point on a slab in our DFT code, with a search for lower electronic states, 2 runs (64 to 83 atoms): 50 to 86 s each on 16 vCPUs (AMD EPYC, Intel Xeon).", "searches for saddles and their ends with a learned potential, and not DFT (83 atoms): 46 s on one shared H100.", "rev-vdW-DF2 force constants of an adsorbate by finite differences in our DFT code, 4 runs (83 atoms): 462 to 629 s each on 16 vCPUs (AMD EPYC, Intel Xeon)."]}